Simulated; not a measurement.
{"formula": "Cs2HgH2Br6", "space_group": "C2/m", "property": "orbital make-up of the electronic states", "method": {"name": "r²SCAN+rVV10, with Löwdin's projections of the states", "program": "our DFT code", "known_error": "In our tests on 61 crystals, our DFT code and VASP agreed within 0.05 eV on a centre and 1 point on a share nine times in ten, but another choice of orbitals often changes a share by 10 to 60% of itself, and typically moves a centre by 0.1 eV, or by 0.3 for an early metal's d and 0.7 for a metal's p."}, "notes": ["Our DFT code projects the states on free atoms' orbitals, made orthogonal by Löwdin's method, and our own script averages over energy, so counts and shares are approximate.", "A shell's centre is the mean energy of the middle 80% of its filled states, over all its element's atoms, and its marks are the means around their 10% and 90% points. Its count includes its share of the bonds, so a formally empty shell has one too.", "Energies are from the valence-band top, and states are counted down to −12 eV, or −17 for Cs 5p, Hg 5d and Br 4p. A shell may have gaps between its marks, so its centre is a mean and needn't be a level. Weight in a distant band can pull a mark far out, and the centre too.", "The shares of the highest filled and the lowest empty state are means over any states that are degenerate with them. Those within 0.3 eV can differ, since a flatter band nearby can outweigh that state.", "The empty d shell of Cs isn't projected on, so the other atoms' shares take in part of that weight.", "These states are calculated without spin–orbit coupling, which would split Br 4p, Cs 5p and Hg 5d.", "The remaining notes are on the crystal's structure and ground state.", "The gap of a halide in r²SCAN+rVV10 is typically 25 to 35% too narrow, by our tests."], "caution": "Some of these results are doubtful; see the notes after them.", "values": {"filled_shells": {"Cs 5p": {"electrons_per_atom": 6.0, "centre_eV": -7.34, "lower_mark_eV": -7.4, "upper_mark_eV": -7.2}, "Hg 5d": {"electrons_per_atom": 10.0, "centre_eV": -5.88, "lower_mark_eV": -6.3, "upper_mark_eV": -4.8}, "H 1s": {"electrons_per_atom": 0.5, "centre_eV": -6.12, "lower_mark_eV": -6.5, "upper_mark_eV": -5.0}, "Br 4p": {"electrons_per_atom": 5.5, "centre_eV": -1.92, "lower_mark_eV": -4.9, "upper_mark_eV": -0.8}}, "shares_within_0.3_eV_of_the_valence_band_top_percent": {"Br 4p": 88, "Hg 5d": 11, "the rest": 1}, "shares_within_0.3_eV_of_the_conduction_band_bottom_percent": {"Br 4p": 36, "H 1s": 7, "Hg 5d": 1, "the rest": 56}, "shares_of_the_highest_filled_state_percent": {"Br 4p": 89, "Hg 5d": 10, "the rest": 1}, "shares_of_the_lowest_empty_state_percent": {"Br 4p": 33, "H 1s": 8, "Hg 5d": 1, "the rest": 58}}, "structure": {"cell": {"a": 12.713, "b": 7.846, "c": 8.773, "beta": 128.35}, "sites": [["Cs", "4i", 0.2441, 0, 0.7389], ["Hg", "2a", 0, 0, 0], ["H", "4i", 0.3879, 0, 0.2711], ["Br", "4i", 0.3048, 0, 0.3315], ["Br", "8j", -0.0109, 0.241, 0.2114]], "relaxed_in": "r²SCAN+rVV10", "starting_structure": "a calculated one from the Alexandria database"}, "ground_state": {"method": "r²SCAN+rVV10", "program": "our DFT code", "energy_above_hull_meV_per_atom": 48, "magnetic_order": "none"}, "notes_on_the_results": {"notes": ["The highest energy at which Cs 5p holds most of the states is −7.18 eV, and the next band begins 0.60 eV above that.", "The rest of the states lies in shells that aren't named, such as most elements' outer s, or in no orbital, as between the atoms. At the conduction-band bottom it is so large that the named shells are a poor description. Most metals' empty p shells aren't projected on, so their neighbours' counts and shares take in part of that weight.", "The remaining notes are on the crystal's structure and ground state.", "The crystal's relaxation moved far from the starting structure."]}, "run_times": {"this_property": ["Our DFT code, r²SCAN+rVV10 single point with density of states (11 atoms, 5×5×5 k-mesh, 10×10×10 k-mesh for the density of states): 22 s on 16 vCPUs (AMD EPYC)."]}}